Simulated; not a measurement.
{"formula": "Na3Sn2ClF6", "space_group": "R-3c", "property": "point defect", "of": {"defect": "Na vacancy", "site": ["Na", "12c", 0, 0, 0.1844]}, "method": {"name": "HSE06 supercell at one k-point, with the atoms held where r²SCAN left them after a search in PBEsol, and corrected for its size", "program": "VASP 6.6.1, with our DFT code for the band gap and the permittivities, and pydefect 0.10.1 for the correction", "known_error": "This sort of defect wasn't checked systematically, but donors' levels deeper than 0.1 eV were 0.3 eV from measured ones on average, and anion vacancies' 0.5 eV; it binds localised holes less deeply than our study in r²SCAN, by up to 2 eV in the widest gaps."}, "notes": ["Charges from +1 to −1 were calculated, in a supercell of 72 atoms whose images lie 9.9 Å apart. There, at one mean-value k-point, away from Γ, VASP relaxed nine defect structures with PBEsol, and then, with r²SCAN, the best at each charge that the defect held. A relaxation stops, often at its first step in the second functional, once it is predicted to gain under 4 meV more in the first or 8 meV in the second, and that gain is counted. One that runs out of steps may have up to 50 meV left. The size correction (after Kumagai and Oba) uses a static permittivity of 6.1 to 13.3 by axis. Of two sites it is on the one that is lowest at a charge of −1, by 0.20 eV in PBEsol. Its other charges were started only there, and on another site its levels may differ.", "Only the nearest neighbours are listed, so longer bonds may be left out.", "The remaining notes are on the crystal's structure and ground state.", "The gap of a halide in r²SCAN is typically 25 to 35% too narrow, by our tests."], "caution": "Some of these results are doubtful; see the notes after them.", "structure": {"cell": {"a": 5.722, "c": 42.993}, "sites": [["Na", "6b", 0, 0, 0], ["Na", "12c", 0, 0, 0.1844], ["Sn", "12c", 0, 0, 0.1081], ["Cl", "6a", 0, 0, 0.25], ["F", "36f", 0.0434, 0.418, 0.3069]], "relaxed_in": "r²SCAN", "starting_structure": "a calculated one from the Materials Cloud three-dimensional crystals database, as copied in the data set Massive Atomic Diversity"}, "values": {"host_band_gap_eV": 4.23, "stable_charges": [1, -1], "transition_levels": [{"charges": "+1/-1", "above_valence_band_eV": 1.64, "below_conduction_band_eV": 2.59}]}, "ground_state": {"method": "r²SCAN", "program": "our DFT code", "energy_above_hull_meV_per_atom": 0, "magnetic_order": "none"}, "notes_on_the_results": {"notes": ["VASP then ran HSE06 on three of the defect's structures and on the perfect cell, with the atoms held. Those are the states that were stable in r²SCAN or might become so, and the hybrid hasn't tested any other charge. The valence-band top is the perfect cell's highest level, moved by r²SCAN's step from its k-point to the true top, and the gap of 4.2 eV is HSE06's by our DFT code. These values leave out spin–orbit coupling, which narrows the ground state's gap by 0.02 eV.", "As the Fermi level rises through the gap, the defect's charge goes from +1 to −1. (+1/−1) lies 1.64 eV above the valence-band top and 2.59 eV below the conduction-band bottom. It takes more than one electron at once (negative U), and there the charge 0 lies 0.57 eV higher.", "Counting from the valence-band top, the study from r²SCAN's energies, in the same gap, has (+1/0) unsettled at 1.39 eV; (0/−1) at 1.66 eV. That study's energy at a charge of 0 isn't plain r²SCAN's, whose self-interaction tends to spread a carrier. The trapped hole's energy is taken from its orbital, as calculated in the same structure without that carrier.", "At a charge of −1, its 6 nearest F (at first 2.31 to 2.45 Å away) move about 0.2 Å outwards. At a charge of +1, one Cl atom nearby moves 1.2 Å, and then has 1 Sn at 2.43 Å, while 2 other Cl atoms move 1.2 Å towards the site.", "With self-interaction taken out, the study in r²SCAN traps a hole 1.66 eV from the valence-band top, at a charge of 0. Methods can differ by half an eV or more on such a carrier, even on one structure.", "At a charge of 0 at least one starting structure didn't settle, or rearranged the whole cell, and is left out.", "HSE06 often makes so wide a gap too narrow, by a few tenths of an eV or, in the widest, by over 2 eV, so levels may lie further from one edge or both than is given, and one just inside the true gap may be missed."]}, "run_times": {"this_property": ["Our DFT code, r²SCAN single point (24 atoms, 32 k-points): 11 s on 4 vCPUs (AMD EPYC).", "Our DFT code, HSE06 single point with band energies (24 atoms, 16 k-points, bands at 2 k-points): 75 s on 16 vCPUs (AMD EPYC).", "Our DFT code, r²SCAN single point with band energies (24 atoms, 50 k-points, bands at 4 k-points): 13 s on 4 vCPUs (AMD EPYC).", "Our DFT code, r²SCAN DFPT Γ-point phonons, permittivity and Born charges with their ground state (24 atoms, 32 k-points, further k-points of its own for the field's response): 70 s on 16 vCPUs (AMD EPYC).", "pydefect, finite-size charge corrections, 19 runs: 2 to 4 s each on 4 vCPUs, summing to 55 s.", "Its runs, timed or not, include those on the perfect crystal, and the semilocal search for the defect's structures."]}}